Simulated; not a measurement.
{"formula": "Ba3NS", "space_group": "C2/c", "property": "refractive index and optical absorption", "method": {"name": "r²SCAN+rVV10 by independent particles, moved to HSE06's gap, without excitons, local fields, phonons or spin–orbit coupling", "program": "dft", "known_error": "We have no test on magnets, and in our tests on 54 other crystals with direct gaps over 1.2 eV, it missed the refractive index measured below the gap by 3% on average."}, "notes": ["In a magnet one shift for all transitions is crude, and those within an ion's own shell, which colour many such crystals, are missing.", "The onsets share the error of HSE06's gap. We have no test on such magnets, and in our tests on 44 magnetic insulators of 3d metals HSE06 missed the measured gap by 0.7 eV on average.", "Coordinates of k are in the reciprocal axes of the conventional cell.", "The remaining notes are on the crystal's structure and ground state.", "r²SCAN+rVV10 can choose the wrong magnetic order, or give one to a crystal that really has none."], "structure": {"cell": {"a": 14.448, "b": 12.685, "c": 7.477, "beta": 99.09}, "sites": [["Ba", "8f", 0.1344, 0.0759, 0.1316], ["Ba", "8f", 0.1406, 0.2414, 0.5991], ["Ba", "8f", 0.1447, 0.4419, 0.1719], ["N", "8f", 0.2474, 0.0815, 0.5168], ["S", "4e", 0, 0.2631, 0.25], ["S", "4e", 0, 0.9115, 0.25]], "relaxed_in": "r²SCAN+rVV10", "starting_structure": "a calculated one from the Alexandria database"}, "values": {"refractive_index_at_long_wavelengths": 3.04, "electronic_permittivity": 9.26, "refractive_index_at_589_nm": 2.66, "refractive_index_at_589_nm_by_polarisation": {"at 9° from a": 2.41, "along b": 2.48, "nearly perpendicular to the ab plane": 3.09}, "birefringence_at_long_wavelengths": 0.389, "birefringence_at_589_nm": 0.676, "abbe_number": null, "onset_of_direct_absorption_at_1_per_μm_eV": 0.41, "onset_above_band_gap_eV": 0.19, "onset_of_direct_absorption_at_10_per_μm_eV": 1.28, "direct_absorption_at_589_nm_per_μm": 19, "efficiency_of_an_ideal_solar_cell_0.5_μm_thick_by_direct_absorption_percent": 1.8}, "ground_state": {"method": "r²SCAN+rVV10", "program": "dft", "energy_above_hull_meV_per_atom": 85, "magnetic_order": "ferrimagnetic"}, "notes_on_the_results": {"notes": ["Every transition is moved up by 0.08 eV, which makes the least direct gap 0.41 eV, as in HSE06. The band gap in HSE06 is 0.22 eV, and without phonons nothing is absorbed between the two.", "The transition across r²SCAN+rVV10's least direct gap, at a point near k = (0, 0.67, 0), is weak: its Kane energy 2|p|²/m is 0.10 eV, as a mean over polarisations. The first transition at that point whose mean Kane energy is 1 eV or more lies 2.33 eV higher.", "Some polarisation reaches 1 per μm at 0.41 eV, and at 0.58 eV all of them do, a spread of 0.17 eV. The first polarisation lies at 37° from a and the last at 38° from a, 76° apart.", "Up to 7 eV, the mean ε₂, smoothed by 0.1 eV, has 5 peaks, of which the lowest in energy and the most prominent are 4.4 at 0.9 eV, 4.2 at 1.3 eV, 5.1 at 2.3 eV and 4.6 at 5.7 eV.", "Light of 589 nm lies above the direct gap, so the index there is the real part of a complex one, which we haven't tested and which can change fast with the wavelength. The mean index doesn't rise from 656 nm to 486, where it is 2.73 and 2.25, so it has no Abbe number.", "The mean indices, the absorption, its onsets and the efficiency are from n and k averaged over the three principal polarisations, whose permittivities are the eigenvalues of the complex tensor. The electronic permittivity is the mean of those eigenvalues in the static limit, and so needn't be the mean index squared. At 589 nm the three polarisations have indices of 2.41, 2.48 and 3.09, and coefficients 4πk/λ of 17, 18 and 22 per μm. The onsets that are given for single polarisations are for linear ones, which needn't be these. Where the polarisations differ much, a real film or powder can be far from their mean, depending on its grains' size and orientation.", "Sunlight (AM1.5G) offers 69.0 mA/cm² above the band gap of 0.22 eV, of which a film 500 nm thick on a mirror, with no reflection at its front, absorbs 66.2 by direct transitions. With only the radiative loss of a perfect absorber with that gap, a film's efficiency would be 1.8%.", "The remaining notes are on the crystal's structure and ground state.", "Each spin is spread over several atoms or lies between them. The spin density's absolute value adds up to 0.71 μB per formula unit, and the moments within atomic spheres, without their signs, to 0.05. The state that counts as parallel spins has a net moment of 0.50 μB per formula unit, though part of that state's own spin density is opposed, so that its absolute value adds up to 0.78."]}, "run_times": {"this_property": ["HSE06 single point with band energies, 3 runs (20 atoms, 12 k-points, spin-polarised): from 81 s (bands at 8 k-points) to 2.3 min (bands at 7 k-points) on 32 vCPUs (Intel Xeon), summing to 5.6 min.", "r²SCAN+rVV10 single point with independent-particle optics, stopped by an error (20 atoms, 75 k-points, 176 empty bands, spin-polarised): 2.6 min on 16 vCPUs (Intel Xeon).", "r²SCAN+rVV10 single point with independent-particle optics, with its SCF unconverged (20 atoms, 75 k-points, 176 empty bands, spin-polarised): 17 min on 16 vCPUs (Intel Xeon).", "r²SCAN+rVV10 single point with independent-particle optics (20 atoms, 75 k-points, 176 empty bands, k·p interpolation between the k-points, spin-polarised): 38 min on 32 vCPUs (Intel Xeon).", "r²SCAN+rVV10 single point with independent-particle optics (20 atoms, 75 k-points, 1 k-point for the optics, 87 empty bands, spin-polarised): 79 min on 4 vCPUs (Intel Xeon).", "r²SCAN+rVV10 single point with independent-particle optics (20 atoms, 75 k-points, 1 k-point for the optics, 87 empty bands, spin-polarised): 9.5 min on 16 vCPUs (Intel Xeon).", "Together these used 36 vCPU-hours."]}}